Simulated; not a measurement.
{"formula": "CsBi", "space_group": "P2_1/c", "property": "relaxed structure and formation energy", "method": {"name": "r²SCAN+rVV10", "program": "our DFT code"}, "notes": ["A learned potential took the relaxation's first steps, and DFT finished it. No distortion of lower symmetry was looked for, except any that an order of spins or orbitals brings, so the crystal may be unstable against one.", "The values with spin–orbit coupling rest on a further run, with no atom moved. All the others leave it out. In our tests on six compounds, our DFT code and VASP differed by 0.01 eV per atom on average in the coupling's effect on the formation energy.", "The hull is built from a list of measured and predicted phases of these elements, in the same method. Most of those were relaxed by a learned potential and then loosely by DFT, which in a few left the potential's cell as it was.", "Without spin–orbit coupling, which lowers free atoms of Tl, Pb, Bi and Po, the cohesive energy is too high.", "A label such as Cs1 counts that element's sites, in the structure's order.", "The formation energy is relative to bcc Cs and rhombohedral Bi.", "Its band edges weren't searched for again with spin–orbit coupling, so its gap with that may be too wide. Its two gaps alone don't show whether spin–orbit coupling has inverted the bands.", "Without spin–orbit coupling, the gap in r²SCAN+rVV10 of a compound of Pb, Bi or Po can be far wider than the real one, as it is in PbTe and Bi₂Te₃."], "caution": "Some of these results are doubtful; see the notes after them.", "structure": {"cell": {"a": 15.297, "b": 7.638, "c": 14.441, "beta": 113.87}, "sites": [["Cs", "4e", 0.1058, 0.1996, 0.4718], ["Cs", "4e", 0.1582, 0.5781, 0.6842], ["Cs", "4e", 0.3458, 0.6226, 0.047], ["Cs", "4e", 0.3808, 0.1428, 0.8684], ["Bi", "4e", 0.0731, 0.7029, 0.3756], ["Bi", "4e", 0.1, 0.0664, 0.7331], ["Bi", "4e", 0.3972, 0.1034, 0.1458], ["Bi", "4e", 0.4326, 0.6625, 0.8146]], "relaxed_in": "r²SCAN+rVV10", "before_relaxation": {"source": "a calculated one from the Materials Project", "space_group": "P2_1/c", "cell": {"a": 15.577, "b": 7.765, "c": 14.661, "beta": 113.3}, "sites": [["Cs", "4e", 0.105, 0.1983, 0.47], ["Cs", "4e", 0.1584, 0.5773, 0.6852], ["Cs", "4e", 0.3494, 0.6339, 0.0481], ["Cs", "4e", 0.3765, 0.1281, 0.8634], ["Bi", "4e", 0.0708, 0.7027, 0.373], ["Bi", "4e", 0.097, 0.0649, 0.7322], ["Bi", "4e", 0.4006, 0.1139, 0.147], ["Bi", "4e", 0.4334, 0.6491, 0.8127]]}}, "values": {"formation_energy_eV_per_atom": -0.541, "energy_above_hull_meV_per_atom": 0, "cohesive_energy_eV_per_atom": 2.2, "band_gap_eV": 0.46, "gap_is_direct": true, "least_direct_gap_eV": 0.46, "density_g_per_cm3": 5.89, "volume_Å3_per_atom": 48.22, "magnetic_order": "none", "formation_energy_with_spin_orbit_eV_per_atom": -0.556, "band_gap_with_spin_orbit_eV": 0.38, "least_direct_gap_with_spin_orbit_eV": 0.39, "dimensions_of_bonding": 3, "is_polar": false, "nearest_neighbours_Å": {"Bi–Bi": 3.02, "Cs–Bi": 3.84}, "neighbours": {"Cs1": "8 Bi at 3.85 to 4.64 Å and 4 Cs (3 at 4.05 to 4.18 and 1 at 4.75 Å)", "Cs2": "8 Bi at 3.88 to 4.57 Å and 5 Cs (2 at 4.05 to 4.11 and 3 at 4.69 to 4.86 Å)", "Cs3": "7 Bi at 3.84 to 4.59 Å and 7 Cs at 4.18 to 4.89 Å", "Cs4": "8 Bi at 3.85 to 4.61 Å and 6 Cs at 4.25 to 4.89 Å [1 more Bi at 5.43 Å]", "Bi1 and Bi3": "2 Bi at 3.02 to 3.05 Å (112 to 113° apart) and 7 Cs at 3.85 to 4.40 Å [1 more Cs at 4.59 to 4.64 Å]", "Bi2 and Bi4": "2 Bi at 3.02 to 3.05 Å (114° apart) and 6 Cs at 3.84 to 4.18 Å [more Cs from 4.55 Å]"}, "lowest_mixture_of_other_formulas": [{"formula": "Cs5Bi4", "space_group": "C2/m", "share_of_atoms": 0.75, "formation_energy_eV_per_atom": -0.536, "structure_is_by_analogy": true}, {"formula": "CsBi2", "space_group": "Fd-3m", "share_of_atoms": 0.25, "formation_energy_eV_per_atom": -0.383, "structure_is_from": "the Materials Project"}], "energy_above_that_mixture_meV_per_atom": -43}, "notes_on_the_results": {"notes": ["With a gap as narrow as this crystal's, r²SCAN+rVV10 can put the wrong valley lowest, as it does in Ge.", "Another structure of this formula, one from Alexandria in space group Imma, lies 7 meV per atom above the crystal.", "The relaxed crystal is itself among the listed phases, one from the Materials Project, and the Materials Project or the COD lists a sample in its space group.", "No moments survive from a start with parallel spins.", "The band gap is direct, at Γ."], "on_the_method": {"known_error": "On compounds with a large volume per atom in our tests, it missed measured formation enthalpies by 0.06 eV per atom and volumes by 1.7% on average. Its competing phases and elements may have used any of our builds. Put on one zero, their energies agreed within 0.13 meV per atom in nine of ten, but about one magnetic run in fifty ended in another state."}}, "run_times": {"relaxation_and_ground_state": ["The learned potential PET-MAD, first guess at the structure, which DFT may not use (32 atoms): 13 s on 4 vCPUs (AMD EPYC).", "Our DFT code, r²SCAN+rVV10 single point, 2 runs (32 atoms): 14 s (12 k-points) and 18 s (9 k-points, spin-polarised) on 16 vCPUs (AMD EPYC).", "Our DFT code, r²SCAN+rVV10 relaxation, 2 runs (32 atoms): 34 s (12 k-points, 6 steps) and 34 s (32 k-points, 2 steps) on 16 vCPUs (AMD EPYC).", "Our DFT code, r²SCAN+rVV10 single point with band energies, 2 runs (32 atoms, 16 k-points): 19 s (bands at 5 k-points) and 59 s (bands at 46 k-points) on 16 vCPUs (AMD EPYC).", "Our DFT code, r²SCAN+rVV10+SOC single point with band energies (32 atoms, 12 k-points, bands at 8 k-points): 50 s on 16 vCPUs (AMD EPYC).", "Together these used 62 vCPU-minutes."]}}